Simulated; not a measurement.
{"formula": "GeNb3Te6", "space_group": "Pnma", "property": "magnetic ground state among collinear orders", "method": {"name": "r²SCAN+rVV10", "program": "dft", "known_error": "On metals with no moment on V to Ni or in an f shell in our tests, it told rightly whether a magnet has a net moment or is an antiferromagnet in 4 of 7, gave moments to 7 of 18 that have no magnetic order, and made weak magnets' moments several times too large. Its competing phases and elements may have used any of our builds. Put on one zero, their energies agreed within 0.13 meV per atom in nine of ten, but about one magnetic run in fifty ended in another state."}, "notes": ["The moments are spins alone, and a site's is that within a sphere whose radius is about 0.4 of its atom's shortest bond.", "A label such as Nb1 counts that element's sites, in the structure's order.", "The values with spin–orbit coupling rest on a further run, with no atom moved and the spins started along c. All the others leave it out."], "caution": "Some of these results are doubtful; see the notes after them.", "structure": {"cell": {"a": 6.479, "b": 14.146, "c": 11.623}, "sites": [["Ge", "4c", 0.0747, 0.25, 0.0753], ["Nb", "4c", 0.1732, 0.25, 0.8342], ["Nb", "4c", 0.1948, 0.25, 0.5306], ["Nb", "4c", 0.4658, 0.25, 0.186], ["Te", "8d", 0.138, 0.6208, 0.4947], ["Te", "8d", 0.1475, 0.6178, 0.1814], ["Te", "8d", 0.2122, 0.6175, 0.8408]], "relaxed_in": "r²SCAN+rVV10", "starting_structure": "a calculated one from the Materials Project"}, "values": {"magnetic_order": "antiferromagnetic", "kind_of_order_is_decided_in_this_method": false, "net_moment_μB_per_formula_unit": 0.0, "site_moments_μB": {"Nb1": [0.17, -0.17], "Nb2": [0.06, -0.06, 0.0]}, "with_spin_orbit": {"sizes_of_spin_moments_μB": {"Nb": {"from": 0.01, "to": 0.17}}}, "without_it_on_the_same_k_points": {"sizes_of_spin_moments_μB": {"Nb": {"from": 0.01, "to": 0.18}}}, "list_of_orders": [{"order": "parallel spins", "energy_meV_per_magnetic_atom": -4.6}, {"order": "the ground state's order (spins opposed in half of the Nb1–Nb1 pairs at 3.78 Å, all at 6.48 Å and none at 8.36 Å)", "energy_meV_per_magnetic_atom": -3.2}, {"order": "spins opposed in all of the Nb1–Nb1 pairs at 6.48 Å (0.2 μB on only half of the Nb)", "energy_meV_per_magnetic_atom": -3.0}, {"order": "spins opposed in half of the Nb1–Nb1 pairs at 3.78 Å, all at 6.48 Å and half at 8.36 Å (0.2 μB on only half of the Nb)", "energy_meV_per_magnetic_atom": -2.5}, {"order": "no moments", "energy_meV_per_magnetic_atom": 0}]}, "ground_state": {"method": "r²SCAN+rVV10", "program": "dft", "energy_above_hull_meV_per_atom": 0}, "notes_on_the_results": {"notes": ["By their coarse meshes of k-points, the list's energies can be several meV off.", "The magnetic order is undecided, since the lowest states are too close to rank with confidence. The values are for one of them. Spins are opposed in half of the Nb1–Nb1 pairs at 3.79 Å. Only some starts reach its moments, and DFT often gives such a metal moments that the real one lacks, so this one's may not be real.", "This is the lowest state found from 12 collinear starts. The list's distances and energies, per magnetic atom, are from rougher runs with fewer k-points, on the structure relaxed from parallel spins. With the two compared states relaxed and with the full k-points, this state lies 3.5 meV per magnetic atom below the state without moments. The atoms that count as magnetic here are 1/3 of the Nb.", "In its magnetic order, a distortion shifts atoms by up to 0.01 Å, which is averaged out in the structure that is given."]}}